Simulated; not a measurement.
{"series": "Ions by the loss of OH from GeHₙ(OH), in the gas", "what_changes": "the number of H ligands, n", "about": "These values are gathered from the members' own records, and the series may have further members that aren't given here. A pair of members is compared in the methods that have both. The methods disagree on it if two put it in opposite orders, each by more than any stated margin, and it's otherwise too close to tell if one is within that margin. Signs are counted likewise. A percentage is null where the mean size is within the margin. Agreement between methods doesn't show that they're right.", "quantities": [{"quantity": "the threshold at 0 K of dissociative attachment, with the electron on what is lost, in eV", "methods_and_checks": ["A threshold is the least energy that an electron has to bring for the parts at rest, with no barrier or resonance calculated, and a negative one means that the step gives out energy. Single points in PySCF, in a triple-zeta basis with diffuse functions (quadruple zeta for CCSD(T)), on ωB97X-D3(BJ) structures, with a shared spin–orbit shift and, unless the value is vertical, zero-point energy. A member may never have been made. Each ion has the lowest form that any start reached. Other isomers weren't searched for, and may lie lower. Thresholds of attachment aren't checked against measurements."], "members": [{"member": "e⁻ + Ge(OH) → Ge + OH⁻", "note": "One determinant may give only part of the spin–orbit lowering of the free Ge, so thresholds that produce it may be too high.", "ωB97M-V": 2.5, "PBE0-D3(BJ)": 2.56, "r²SCAN-D4": 2.61, "B2GP-PLYP-D3(BJ)": 2.49, "CCSD(T)": 2.43}, {"member": "e⁻ + GeH(OH) → GeH + OH⁻", "ωB97M-V": 2.54, "PBE0-D3(BJ)": 2.58, "r²SCAN-D4": 2.6, "B2GP-PLYP-D3(BJ)": 2.54, "CCSD(T)": 2.52}, {"member": "e⁻ + GeH2(OH) → GeH2 + OH⁻", "ωB97M-V": 1.37, "PBE0-D3(BJ)": 1.59, "r²SCAN-D4": 1.68, "B2GP-PLYP-D3(BJ)": 1.45, "CCSD(T)": 1.37}, {"member": "e⁻ + GeH3(OH) → GeH3 + OH⁻", "ωB97M-V": 2.49, "PBE0-D3(BJ)": 2.51, "r²SCAN-D4": 2.45, "B2GP-PLYP-D3(BJ)": 2.51, "CCSD(T)": 2.5}], "agreement": {"margin": 0.05, "all methods": {"on_each_member's_sign": {"agree": 4, "disagree": 0}, "on_each_pair's_order": {"agree": 3, "disagree": 1, "too_close_to_tell": 2}}, "PBE0-D3(BJ) against ωB97M-V": {"on_each_member's_sign": {"agree": 4, "disagree": 0}, "on_each_pair's_order": {"agree": 3, "disagree": 0, "too_close_to_tell": 3}, "mean_difference": 0.085, "mean_absolute_difference_as_percent_of_the_mean_size": 3.8, "mean_absolute_difference_in_changes_between_members_as_percent_of_their_mean_size": 17.6}, "r²SCAN-D4 against ωB97M-V": {"on_each_member's_sign": {"agree": 4, "disagree": 0}, "on_each_pair's_order": {"agree": 3, "disagree": 0, "too_close_to_tell": 3}, "mean_difference": 0.11, "mean_absolute_difference_as_percent_of_the_mean_size": 5.8, "mean_absolute_difference_in_changes_between_members_as_percent_of_their_mean_size": 31.2}, "B2GP-PLYP-D3(BJ) against ωB97M-V": {"on_each_member's_sign": {"agree": 4, "disagree": 0}, "on_each_pair's_order": {"agree": 3, "disagree": 0, "too_close_to_tell": 3}, "mean_difference": 0.0225, "mean_absolute_difference_as_percent_of_the_mean_size": 1.2, "mean_absolute_difference_in_changes_between_members_as_percent_of_their_mean_size": 8.2}, "CCSD(T) against ωB97M-V": {"on_each_member's_sign": {"agree": 4, "disagree": 0}, "on_each_pair's_order": {"agree": 3, "disagree": 0, "too_close_to_tell": 3}, "mean_difference": -0.02, "mean_absolute_difference_as_percent_of_the_mean_size": 1.1, "mean_absolute_difference_in_changes_between_members_as_percent_of_their_mean_size": 7.4}}}, {"quantity": "the threshold at 0 K of dissociative ionisation, in eV", "methods_and_checks": ["A threshold is the least energy that an electron has to bring for the parts at rest, with no barrier or resonance calculated, and a negative one means that the step gives out energy. Single points in PySCF, in a triple-zeta basis with diffuse functions (quadruple zeta for CCSD(T)), on ωB97X-D3(BJ) structures, with a shared spin–orbit shift and, unless the value is vertical, zero-point energy. A member may never have been made. Each ion has the lowest form that any start reached. Other isomers weren't searched for, and may lie lower. The check that follows covers only the members that are marked as within it. On 16 measured thresholds of dissociative ionisation (of halomethanes, three hydrides and three carbonyls), ωB97M-V is off by a mean of 0.25 eV (2.1%), which passes the limit of 3% that was set beforehand, as do its trends."], "members": [{"member": "e⁻ + Ge(OH) → Ge⁺ + OH + 2 e⁻", "ωB97M-V": 11.86, "PBE0-D3(BJ)": 11.97, "r²SCAN-D4": 12.18, "B2GP-PLYP-D3(BJ)": 11.95, "CCSD(T)": 12.0}, {"member": "e⁻ + GeH(OH) → GeH⁺ + OH + 2 e⁻", "ωB97M-V": 11.93, "PBE0-D3(BJ)": 12.0, "r²SCAN-D4": 12.21, "B2GP-PLYP-D3(BJ)": 12.01, "CCSD(T)": 12.07}, {"member": "e⁻ + GeH2(OH) → GeH2⁺ (as loosely held pieces) + OH + 2 e⁻", "note": "GeH2⁺ has 2 stretched or broken Ge–H bonds (2.19 Å) and 1 new H–H contact at a bonding distance (0.77 Å). Without the long bonds, its pieces are Ge (Hirshfeld charge +0.82) and H2 (Hirshfeld charge +0.18). So this value isn't comparable with an intact ion's.", "ωB97M-V": 11.81, "PBE0-D3(BJ)": 11.96, "r²SCAN-D4": 12.19, "B2GP-PLYP-D3(BJ)": 11.93, "CCSD(T)": 12.04}, {"member": "e⁻ + GeH3(OH) → GeH3⁺ + OH + 2 e⁻", "ωB97M-V": 12.09, "PBE0-D3(BJ)": 12.1, "r²SCAN-D4": 12.22, "B2GP-PLYP-D3(BJ)": 12.14, "CCSD(T)": 12.25}], "agreement": {"margin": 0.05, "all methods": {"on_each_member's_sign": {"agree": 4, "disagree": 0}, "on_each_pair's_order": {"agree": 0, "disagree": 0, "too_close_to_tell": 6}}, "PBE0-D3(BJ) against ωB97M-V": {"on_each_member's_sign": {"agree": 4, "disagree": 0}, "on_each_pair's_order": {"agree": 3, "disagree": 0, "too_close_to_tell": 3}, "mean_difference": 0.085, "mean_absolute_difference_as_percent_of_the_mean_size": 0.7, "mean_absolute_difference_in_changes_between_members_as_percent_of_their_mean_size": 50.5}, "r²SCAN-D4 against ωB97M-V": {"on_each_member's_sign": {"agree": 4, "disagree": 0}, "on_each_pair's_order": {"agree": 0, "disagree": 0, "too_close_to_tell": 6}, "mean_difference": 0.278, "mean_absolute_difference_as_percent_of_the_mean_size": 2.3, "mean_absolute_difference_in_changes_between_members_as_percent_of_their_mean_size": 86.8}, "B2GP-PLYP-D3(BJ) against ωB97M-V": {"on_each_member's_sign": {"agree": 4, "disagree": 0}, "on_each_pair's_order": {"agree": 5, "disagree": 0, "too_close_to_tell": 1}, "mean_difference": 0.085, "mean_absolute_difference_as_percent_of_the_mean_size": 0.7, "mean_absolute_difference_in_changes_between_members_as_percent_of_their_mean_size": 24.2}, "CCSD(T) against ωB97M-V": {"on_each_member's_sign": {"agree": 4, "disagree": 0}, "on_each_pair's_order": {"agree": 4, "disagree": 0, "too_close_to_tell": 2}, "mean_difference": 0.167, "mean_absolute_difference_as_percent_of_the_mean_size": 1.4, "mean_absolute_difference_in_changes_between_members_as_percent_of_their_mean_size": 31.9}}}, {"quantity": "the threshold at 0 K of dissociative attachment, with the electron on what remains, in eV", "methods_and_checks": ["A threshold is the least energy that an electron has to bring for the parts at rest, with no barrier or resonance calculated, and a negative one means that the step gives out energy. Single points in PySCF, in a triple-zeta basis with diffuse functions (quadruple zeta for CCSD(T)), on ωB97X-D3(BJ) structures, with a shared spin–orbit shift and, unless the value is vertical, zero-point energy. A member may never have been made. Each ion has the lowest form that any start reached. Other isomers weren't searched for, and may lie lower. Thresholds of attachment aren't checked against measurements."], "members": [{"member": "e⁻ + Ge(OH) → Ge⁻ + OH", "ωB97M-V": 3.05, "PBE0-D3(BJ)": 2.83, "r²SCAN-D4": 2.79, "B2GP-PLYP-D3(BJ)": 3.07, "CCSD(T)": 2.93}, {"member": "e⁻ + GeH(OH) → GeH⁻ + OH", "ωB97M-V": 3.19, "PBE0-D3(BJ)": 2.94, "r²SCAN-D4": 2.87, "B2GP-PLYP-D3(BJ)": 3.2, "CCSD(T)": 3.14}, {"member": "e⁻ + GeH2(OH) → GeH2⁻ + OH", "ωB97M-V": 2.06, "PBE0-D3(BJ)": 2.0, "r²SCAN-D4": 2.0, "B2GP-PLYP-D3(BJ)": 2.17, "CCSD(T)": 2.09}, {"member": "e⁻ + GeH3(OH) → GeH3⁻ + OH", "ωB97M-V": 2.56, "PBE0-D3(BJ)": 2.51, "r²SCAN-D4": 2.48, "B2GP-PLYP-D3(BJ)": 2.72, "CCSD(T)": 2.66}], "agreement": {"margin": 0.05, "all methods": {"on_each_member's_sign": {"agree": 4, "disagree": 0}, "on_each_pair's_order": {"agree": 6, "disagree": 0}}, "PBE0-D3(BJ) against ωB97M-V": {"on_each_member's_sign": {"agree": 4, "disagree": 0}, "on_each_pair's_order": {"agree": 6, "disagree": 0}, "mean_difference": -0.145, "mean_absolute_difference_as_percent_of_the_mean_size": 5.3, "mean_absolute_difference_in_changes_between_members_as_percent_of_their_mean_size": 19.6}, "r²SCAN-D4 against ωB97M-V": {"on_each_member's_sign": {"agree": 4, "disagree": 0}, "on_each_pair's_order": {"agree": 6, "disagree": 0}, "mean_difference": -0.18, "mean_absolute_difference_as_percent_of_the_mean_size": 6.6, "mean_absolute_difference_in_changes_between_members_as_percent_of_their_mean_size": 24.7}, "B2GP-PLYP-D3(BJ) against ωB97M-V": {"on_each_member's_sign": {"agree": 4, "disagree": 0}, "on_each_pair's_order": {"agree": 6, "disagree": 0}, "mean_difference": 0.075, "mean_absolute_difference_as_percent_of_the_mean_size": 2.8, "mean_absolute_difference_in_changes_between_members_as_percent_of_their_mean_size": 13.9}, "CCSD(T) against ωB97M-V": {"on_each_member's_sign": {"agree": 4, "disagree": 0}, "on_each_pair's_order": {"agree": 6, "disagree": 0}, "mean_difference": -0.01, "mean_absolute_difference_as_percent_of_the_mean_size": 2.8, "mean_absolute_difference_in_changes_between_members_as_percent_of_their_mean_size": 19.1}}}]}